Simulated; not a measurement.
{"step": "SiH* → H* + Si*", "face": "ZrSi₂(021)", "about": "Part of a network of reactions for the thermal atomic layer deposition of ZrSi2 on itself. The slab was cut from the crystal at rev-vdW-DF2's lattice (a = 3.698, b = 14.789, c = 3.674 Å), and is 8.9 Å thick, with its lowest 56% of atoms held and Si outermost. In rev-vdW-DF2 it had the lowest surface energy, by only 2.8%, of 36 endings of 9 low-index faces that aren't polar, each in its smallest cell, at chemical potentials midway between those of the film's equilibria with its two neighbouring solids. In rev-vdW-DF2's tests of this slab with Cl, CO and an adatom, a finer k-mesh than the energies' moved an energy of adsorption by up to 0.02 eV (1.3%), a wider cell (where the site was the same) by 0.03 eV (2.3%), and more held layers by 0.10 eV (7.1%), where the percentages are of those energies' mean size. By rev-vdW-DF2's static energies this ending would take up more Si even at the film's Si-poor limit, so a lone fragment here binds to a face that would probably be partly covered.", "method": "Plane-wave PAW DFT in our DFT code. rev-vdW-DF2 made the structures and vibrations, from starts that learned potentials proposed, and r²SCAN+rVV10, optB88-vdW and RPBE are single points on those structures. optB88-vdW is close kin to rev-vdW-DF2, so their agreement shows little, and RPBE has no dispersion, so it binds large fragments too weakly. A star marks what is adsorbed. Each fragment is alone in its cell on a clean face, where a film that grows is crowded and rough. Energies are electronic, with no zero-point energy unless they say so. The slab is Zr18Si36, with its lowest 30 atoms held, in a cell of 0.92 nm² by 22.5 Å, with a dipole correction. Its k-mesh is 2×2 shifted for structures and 3×3 for energies, which are extrapolated from a Gaussian smearing of 0.2 eV. Each energy had a search for lower electronic states. rev-vdW-DF2's also tested for a magnet, and the other methods have spin only where it found one. Wavenumbers are with the slab held still, so by the reduced mass the stretch of a bond to one of its atoms is too low, by up to about half where that atom is much the lighter. Reactants and products are each at their lowest found, and apart, from runs that aren't among those timed here. Atoms count as bonded within 1.22 times the sum of their covalent radii plus 0.1 Å, and hollows of different stacking aren't told apart.", "search": "The learned potential PET-MAD began 18 scans and 40 guesses with the bonds half made, and refined the lowest, which it also tried at 24 other places. Another learned potential climbed from 32 copies of the lowest tops. DFT tried 2 of the lowest paths, and a lower one may exist. Moves between sites and conformers are taken to be faster than the step. One calculator jumped between all these structures, which is the likely cause of any warning on its trajectory's energy.", "known_errors": ["Against 15 barriers of small molecules on Ru, Rh, Ir and NiAl, derived from measurements (three are those of functionals that match molecular beams, one of them RPBE), the mean absolute error was 0.41 eV (46% of the mean size) in rev-vdW-DF2, 0.50 (55%) in r²SCAN+rVV10, 0.35 (39%) in optB88-vdW and 0.16 (18%) in RPBE. On average rev-vdW-DF2 put the 7 from the gas 0.56 eV (77%) too low, the 5 splittings on the surface 0.29 eV (31%) too low and the 3 recombinations 0.28 eV (22%) too high. In rev-vdW-DF2, 29 differences between them of over 0.2 eV (0.87 on average) were 58% off, and 86% had the right sign. So rev-vdW-DF2 missed our pass mark (0.2 eV and 25%, with differences under 50% off and 85% right in sign). RPBE met it. Trends between faces are barely tested. No measured case had a halogen, a precursor or a large ligand, or was on Mo or a silicide.", "A random 162 steps were searched again on PET-MAD alone, about three times as hard and from another seed. In rev-vdW-DF2 its top was over 0.1 eV lower (about 14% of a typical barrier) in 24, and that much higher in 11. Only 10 of the lower ones were converged saddles that lead to the products, and those were at most 0.5 eV lower.", "As a test of the program alone, VASP made r²SCAN+rVV10 single points on the same structures for 1099 steps of smaller fragments without spin. Its barriers differed from our DFT code's by a mean 0.004 eV (0.6% of their mean size), and by at most 0.03."], "outcome": "The top is a saddle that was converged on DFT's forces, with a negative curvature along its mode. DFT relaxations from its two sides gave the structures before and after it. Those could stop at 0.05 eV/Å, so either may be a shelf and no true minimum.", "top_above_the_reactants_eV": {"rev-vdW-DF2": 0.49, "r²SCAN+rVV10": 0.64, "optB88-vdW": 0.51, "RPBE": 0.52, "range": "0.15 eV, 28% of their mean size (0.15 eV without RPBE)"}, "reaction_energy_eV": {"rev-vdW-DF2": -0.23, "r²SCAN+rVV10": -0.21, "optB88-vdW": -0.22, "RPBE": -0.18, "range": "0.05 eV, 24% of their mean size (0.02 eV without RPBE)", "signs": "agree"}, "rates": {"about": "By transition-state theory, at kT/h over the highest in free energy of the top and the two sides, with no tunnelling, diffusion or count of equivalent paths. Where two fragments meet, a constant is per site, and is to be multiplied by both coverages. The adsorbate's atoms vibrate harmonically on a rigid slab, with imaginary modes and those under 50 cm⁻¹ raised to that, which understates the entropy of what is loosely bound.", "°C": [200, 300, 400], "forward": {"rev-vdW-DF2_zero_point_change_to_the_top_eV": -0.08, "rev-vdW-DF2_prefactor_over_the_top_at_300_°C_per_s": "6.6e+12", "log10_rate_constant_per_s": {"rev-vdW-DF2": [8.5, 9.3, 9.8], "r²SCAN+rVV10": [6.9, 7.9, 8.7], "optB88-vdW": [8.2, 9.1, 9.7], "RPBE": [8.1, 8.9, 9.6], "range": [1.6, 1.4, 1.1], "range_without_RPBE": [1.6, 1.4, 1.1]}}, "backward": {"rev-vdW-DF2_zero_point_change_to_the_top_eV": -0.07, "rev-vdW-DF2_prefactor_over_the_top_at_300_°C_per_s": "7.5e+12", "log10_rate_constant_per_s": {"rev-vdW-DF2": [6.0, 7.2, 8.1], "r²SCAN+rVV10": [4.5, 6.0, 7.1], "optB88-vdW": [5.8, 7.0, 8.0], "RPBE": [6.0, 7.3, 8.1], "range": [1.5, 1.3, 1.0], "range_without_RPBE": [1.5, 1.2, 1.0]}}}, "in_rev-vdW-DF2": {"apart": {"SiH*": "Si to 2 Si and 2 Zr", "H*": "H to 1 Si and 1 Zr", "Si*": "Si to 2 Si and 2 Zr"}, "along_the_path": {"before": {"eV_against_the_top_on_the_structures_mesh": -0.29, "parting_Si1–H2_Å": 1.61, "bonded": "Si to 2 Si and 2 Zr; H to 1 Zr"}, "top": {"eV_against_the_top_on_the_structures_mesh": 0.0, "parting_Si1–H2_Å": 2.09, "bonded": "Si to 2 Si and 2 Zr; H to 1 Zr"}, "after": {"eV_against_the_top_on_the_structures_mesh": -0.13, "parting_Si1–H2_Å": 2.84, "bonded": "Si to 2 Si and 2 Zr; H to 1 Si and 1 Zr"}}, "at_the_top": {"bonds_to_the_slab_Å": {"Si1–Si(s)": [2.34, 2.4], "Si1–Zr(s)": [2.94, 3.27], "H2–Zr(s)": [2.04]}, "bader_charge_e": -0.29, "bader_charges_e": {"Si1": 0.09, "H2": -0.38}, "work_function_eV": {"clean": 4.95, "with_it": 4.92}, "d_band_centre_of_the_bonded_atoms_when_clean_eV": 1.29, "largest_move_of_a_slab_atom_Å": 0.12, "wavenumbers_cm-1": "738i 137 236 283 619 1146", "structure_Å": "Si1 0.00 0.00 1.14; H2 -1.54 -1.23 0.46; Zr(s) 1.55 1.55 -1.29; Zr(s) -0.55 -1.57 -1.30; Si(s) -1.17 1.25 -0.46; Si(s) 1.93 -0.96 0.09"}}, "run_times": ["a search for a fragment's poses with the learned potential PET-MAD (56 atoms): 109 s on 16 vCPUs (Intel Xeon).", "a search for a step's saddles with the learned potential PET-MAD (56 atoms): 1,549 s on 16 vCPUs (Intel Xeon).", "rev-vdW-DF2 search for a saddle and its ends in our DFT code, with the learned potential PET-MAD choosing the steps (56 atoms): 249 s on 16 vCPUs (Intel Xeon).", "rev-vdW-DF2 relaxation of a slab in our DFT code (54 atoms): 18 s on 16 vCPUs (AMD EPYC).", "rev-vdW-DF2 single point on a slab in our DFT code, with a search for lower electronic states, 3 runs (54 to 56 atoms): 11 to 236 s each on 16 vCPUs (AMD EPYC, Intel Xeon).", "r²SCAN+rVV10 single point on a slab in our DFT code, with a search for lower electronic states, 2 runs (54 to 56 atoms): 40 to 50 s each on 16 vCPUs (AMD EPYC).", "optB88-vdW single point on a slab in our DFT code, with a search for lower electronic states, 2 runs (54 to 56 atoms): 50 to 53 s each on 16 vCPUs (AMD EPYC, Intel Xeon).", "RPBE single point on a slab in our DFT code, with a search for lower electronic states, 2 runs (54 to 56 atoms): 12 to 25 s each on 16 vCPUs (AMD EPYC, Intel Xeon).", "searches for saddles and their ends with a learned potential, and not DFT (56 atoms): 12 s on one shared H100.", "rev-vdW-DF2 force constants of an adsorbate by finite differences in our DFT code (56 atoms): 160 s on 16 vCPUs (Intel Xeon)."]}